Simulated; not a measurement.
{"formula": "CuMgSi4O10", "space_group": "P4/ncc", "property": "relaxed structure and formation energy", "method": {"name": "r²SCAN+U (U = 3 eV on Cu)", "program": "dft", "known_error": "On oxides, oxysalts and halides of mono- and divalent Cu in our tests, each left out of the fit of its elements' energies, it missed measured formation enthalpies by 0.02 eV per atom on average. Its competing phases and elements may have used any of our builds. Put on one zero, their energies agreed within 0.13 meV per atom in nine of ten, but about one magnetic run in fifty ended in another state."}, "notes": ["A learned potential took the relaxation's first steps, and DFT finished it. No distortion of lower symmetry was looked for, except any that an order of spins or orbitals brings, so the crystal may be unstable against one.", "The hull is built from a list of measured and predicted phases of these elements, in the same method. Most of those were relaxed by a learned potential and then loosely by DFT, which in a few left the potential's cell as it was.", "The energies of the metals with a U, and of O₂, F₂ and Cl₂, each have a shift that is fitted to measured formation enthalpies.", "A label such as O1 counts that element's sites, in the structure's order.", "Our list of phases has no other structure of this formula, so none was compared.", "The relaxed crystal is itself among the listed phases, one from the Materials Project.", "In our tests on ten oxides and oxychlorides of divalent Cu, the gap in r²SCAN with a U missed measured ones by 0.4 eV on average, and was from 1.0 too narrow to 0.4 too wide.", "r²SCAN+U can choose the wrong magnetic order, or give one to a crystal that really has none."], "caution": "Some of these results are doubtful; see the notes after them.", "values": {"formation_energy_eV_per_atom": -2.789, "energy_above_hull_meV_per_atom": 55, "band_gap_eV": 2.76, "gap_is_direct": false, "least_direct_gap_eV": 3.24, "density_g_per_cm3": 3.17, "volume_Å3_per_atom": 11.78, "magnetic_order": "ferromagnetic", "kind_of_order_is_decided_in_this_method": false, "net_moment_μB_per_formula_unit": 1.0, "dimensions_of_bonding": 3, "is_polar": false, "nearest_neighbours_Å": {"Si–O": 1.6, "Cu–O": 1.96, "Mg–O": 2.13}, "neighbours": {"Cu": "4 O at 1.96 Å [CuO₄ square]", "Mg": "8 O (4 at 2.13 and 4 at 2.55 Å)", "Si": "4 O (1 at 1.60, 1 at 1.61 and 2 at 1.62 Å) [SiO₄ tetrahedron, angles 102 to 116°]", "O1": "2 Si at 1.61 Å (175° apart)", "O2": "2 Si at 1.62 Å (149° apart) and 1 Mg at 2.55 Å", "O3": "1 Si at 1.60 Å, 1 Cu at 1.96 Å and 1 Mg at 2.13 Å"}, "shortest_distances_of_other_pairs_Å": {"Mg–Si": 2.98, "Si–Si": 3.13, "Cu–Si": 3.13, "Cu–Mg": 3.73}, "lowest_mixture_of_other_formulas": [{"formula": "SiO2", "space_group": "P3_221", "share_of_atoms": 0.562, "formation_energy_eV_per_atom": -3.12, "structure_is_from": "the Materials Project"}, {"formula": "MgSiO3", "space_group": "P2_1/c", "share_of_atoms": 0.312, "formation_energy_eV_per_atom": -3.158, "structure_is_from": "the Materials Project"}, {"formula": "CuO", "space_group": "C2/c", "share_of_atoms": 0.125, "formation_energy_eV_per_atom": -0.813, "structure_is_from": "the Materials Project"}], "energy_above_that_mixture_meV_per_atom": 55}, "structure": {"origin_choice": 2, "cell": {"a": 7.167, "c": 14.68}, "sites": [["Cu", "4c", 0.25, 0.25, 0.0708], ["Mg", "4b", 0.75, 0.25, 0], ["Si", "16g", 0.0087, 0.5819, 0.1434], ["O", "8f", 0.5517, 0.4483, 0.25], ["O", "16g", 0.0038, 0.6956, 0.6223], ["O", "16g", 0.01, 0.6665, 0.4253]], "relaxed_in": "r²SCAN+U (U = 3 eV on Cu)", "before_relaxation": {"source": "a calculated one from the Alexandria database", "space_group": "P4/ncc", "origin_choice": 2, "cell": {"a": 7.235, "c": 14.902}, "sites": [["Cu", "4c", 0.25, 0.25, 0.0729], ["Mg", "4b", 0.75, 0.25, 0], ["Si", "16g", 0.0084, 0.5821, 0.1442], ["O", "8f", 0.5516, 0.4484, 0.25], ["O", "16g", 0.0038, 0.6956, 0.6231], ["O", "16g", 0.0109, 0.6661, 0.4246]]}}, "notes_on_the_results": {"notes": ["The lowest orders that were compared lie within 1 meV per magnetic atom of each other, so in this method the crystal would order only below about 10 K, if at all, unless other pairs of spins couple more strongly.", "Through its 4 O, Cu shares corners with 4 Mg and 4 Si. Through its 8 O, Mg shares edges with 4 Si, and corners with 4 Cu and 4 Si. Through its 4 O, Si shares an edge with 1 Mg, and corners with 1 Cu, 1 Mg and 3 Si (Si–O–Si 149 to 175°).", "The formation energy is relative to Cu's fitted energy, hcp Mg, diamond Si and O₂'s fitted energy.", "The magnetic order is undecided, since the lowest states are too close to rank with confidence.", "The gap depends on the order: in r²SCAN+U and on the same k-points, another state, with opposed spins and no net moment, has a gap that is 0.07 eV wider.", "Occupations of the d shells' natural orbitals, out of 1 for each spin, with U = 3 eV on Cu: Cu, majority 1.00 × 3, 0.99, 0.98 and minority 1.00 × 3, 0.98, 0.31.", "The electrons with a U may settle in several states, and this is the lowest that a search found in this cell.", "The band gap runs from the top of the valence bands at Γ in the majority spin to the bottom of the conduction bands at Γ in the other. The least direct gap within one spin lies at Γ."]}, "run_times": {"relaxation_and_ground_state": ["The learned potential PET-MAD, first guess at the structure, which DFT may not use (64 atoms): 19 s on 4 vCPUs (Intel Xeon).", "r²SCAN+U single point, 19 runs (spin-polarised): from 8 s (64 atoms, 16 k-points, light settings) to 1.8 min (64 atoms, 64 k-points) on 16 vCPUs, summing to 14 min.", "r²SCAN+U single point, 3 runs (64 atoms, light settings): from 31 s (16 k-points) to 56 s (8 k-points, spin-polarised) on 4 vCPUs (Intel Xeon), summing to 2.4 min.", "r²SCAN+U search for the lowest filling of the orbitals, 2 runs (64 atoms, 4 k-points, spin-polarised, light settings): 90 s to 14 min each on 4 vCPUs (Intel Xeon).", "r²SCAN+U relaxation (64 atoms, 16 k-points, spin-polarised, 5 steps): 27 s on 16 vCPUs (Intel Xeon).", "r²SCAN+U single point with band energies, 2 runs (64 atoms, 64 k-points, spin-polarised): 22 s (bands at 3 k-points) and 32 s (bands at 15 k-points) on 16 vCPUs (AMD EPYC).", "Together these used 5.4 vCPU-hours."]}}